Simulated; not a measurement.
{"formula": "FeRh2Ir2", "space_group": "Immm", "property": "orbital make-up of the electronic states", "method": {"name": "r²SCAN, with Löwdin's projections of the states", "program": "our DFT code", "known_error": "In our tests on 61 crystals, our DFT code and VASP agreed within 0.05 eV on a centre and 1 point on a share nine times in ten, but another choice of orbitals often changes a share by 10 to 60% of itself, and typically moves a centre by 0.1 eV, or by 0.3 for an early metal's d and 0.7 for a metal's p."}, "notes": ["Our DFT code projects the states on free atoms' orbitals, made orthogonal by Löwdin's method, and our own script averages over energy, so counts and shares are approximate.", "A shell's centre is the mean energy of the middle 80% of its filled states, over all its element's atoms, and its marks are the means around their 10% and 90% points. Its count includes its share of the bonds, so a formally empty shell has one too.", "Energies are from the Fermi level, and states are counted down to −12 eV. A shell may have gaps between its marks, so its centre is a mean and needn't be a level. Weight in a distant band can pull a mark far out, and the centre too.", "Densities of states are of both spins, and are converged to about 5%, except beside narrow peaks and in dips. Those at the Fermi level are averaged over about 0.1 eV, so beside a steep edge they take in its tail.", "The rest of the states lies in shells that aren't named, such as most elements' outer s, or in no orbital, as between the atoms. Most metals' empty p shells aren't projected on, so their neighbours' counts and shares take in part of that weight.", "These states are calculated without spin–orbit coupling, which would split Ir 5d.", "The remaining notes are on the crystal's structure and ground state.", "r²SCAN puts the magnetic metals Cr, Fe and Co too low in energy beside many of their compounds, so one that has been made can seem unstable, most of all where that element is among its competing phases.", "A non-collinear magnetic order, of which none was calculated, may be lower.", "r²SCAN can give a metal moments that are too large, or that the real one lacks, and can choose the wrong order."], "structure": {"cell": {"a": 2.71, "b": 3.728, "c": 13.499}, "sites": [["Fe", "2a", 0, 0, 0], ["Rh", "4i", 0, 0, 0.1992], ["Ir", "4i", 0, 0, 0.4031]], "relaxed_in": "r²SCAN", "starting_structure": "a calculated one from the Alexandria database"}, "values": {"filled_shells": {"Fe 3d": {"electrons_per_atom": 6.5, "centre_eV": -3.57, "lower_mark_eV": -5.8, "upper_mark_eV": -1.0}, "Rh 4d": {"electrons_per_atom": 8.2, "centre_eV": -3.19, "lower_mark_eV": -5.9, "upper_mark_eV": -0.7}, "Ir 5d": {"electrons_per_atom": 7.9, "centre_eV": -3.64, "lower_mark_eV": -6.1, "upper_mark_eV": -0.9}}, "states_at_the_fermi_level_per_eV_per_atom": 0.97, "mean_states_per_eV_per_atom_in_ranges_from_the_fermi_level": {"−1.5 to 0 eV": 1.07, "−0.3 to 0 eV": 1.0, "0 to 0.3 eV": 0.96, "0 to 1.5 eV": 1.14}, "shares_at_the_fermi_level_percent": {"Rh 4d": 43, "Ir 5d": 37, "Fe 3d": 13, "the rest": 7}, "states_at_the_fermi_level_per_eV_per_atom_of_its_element": {"Fe 3d": 0.65, "Rh 4d": 1.04, "Ir 5d": 0.9}}, "ground_state": {"method": "r²SCAN", "program": "our DFT code", "energy_above_hull_meV_per_atom": 55, "magnetic_order": "antiferromagnetic"}, "notes_on_the_results": {"notes": ["Within 1.5 eV of the Fermi level the density of states, per eV and atom and averaged over about 0.1 eV, is highest (1.27) at +1.30 eV. Within 1.5 eV of the Fermi level it is lowest (0.87) at −0.50 eV."]}, "run_times": {"this_property": ["Our DFT code, r²SCAN single point with density of states (10 atoms, 700 k-points, 4,212-point k-mesh for the density of states, spin-polarised): 1.7 min on 16 vCPUs (AMD EPYC)."]}}